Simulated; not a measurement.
{"property": "how strain changes a hop's barrier", "host": "fcc Ir", "formula": "Ir", "defect": "Sn on a site of Ir paired with a vacancy of Ir", "symbol": "Sn_Ir–v_Ir", "method": "Plane-wave PAW DFT, in a supercell of 108 sites with 4×4×4 k-points, Methfessel–Paxton smearing of 0.2 eV and the defect's own symmetry, at 0 K and without vibrations, dispersion or spin–orbit coupling. The starts are the lowest form and the highest saddle of the lowest path for long-range travel that a search with elastic bands had found in r²SCAN, without strain and with an older build. That path keeps the vacancy within 3.9 Å of the guest. PBEsol relaxed the atoms to 0.005 eV/Å without strain, and to 0.01 at each strain of the series. The saddle, to twice those forces, came from a minimum-mode search on 2×2×2 k-points that tested its curvature and order once but not its ends, and was mostly followed by relaxations across that mode and our own Newton steps along it. r²SCAN and RPBE each moved the atoms again, without strain. Each method has its own lattice and elastic constants, and its cutoff's middle is 390 eV in PBEsol, 570 eV in r²SCAN and 390 eV in RPBE. Each relaxed cell was searched for lower electronic states of that symmetry. A strained one starts from the unstrained structure and magnetic order, so another form may come lower under strain. Dipoles come from the stress less the perfect supercell's, averaged over the defect's own symmetry.", "known_error": "This kind missed its check against measurements. The main methods missed five measured migration volumes, all small and four of them in metals, by 93% of their mean size on average, and one in its sign. PBEsol came within 15% on average of ten activation volumes of diffusion in Cu, Ag, Au and Al, but those are mostly the vacancy's formation. Five interstitials' anisotropies at rest in bcc metals came within 4% on average, though four were measured only as one range. No compound or saddle's anisotropy was checked. The k-mesh suits the barrier and the migration volume, in which its error mostly cancels, but is coarse for each state's own relaxation volume and dipole. ", "definitions": "Strain and stress are positive in tension. The conventional cell's a lies along x and its b in the plane of x and y, and tensors are listed as xx, yy, zz, yz, xz and xy. The elastic dipole is minus the formation energy's slope in the strain, with the atoms' chemical potentials fixed. The relaxation volume is that energy's slope in the pressure, where 1 Å³ is 6.24 meV/GPa. It's the crystal's change of volume at a fixed number of sites. An atom's listed neighbours are only its nearest, and may leave out bonds that are over about a tenth longer. So these volumes and the series leave out the new site that a vacancy's atom may take elsewhere, which its formation volume and enthalpy would include. The barrier is the saddle's energy over the lowest form's, which needn't lie beside it, and leaves out the defect's formation. The migration dipole is the saddle's less the mean over the lowest form's orientations, and a positive migration volume means that pressure raises the barrier. Under biaxial strain the crystal is a film on the named plane with a free face, and under uniaxial stress a bar along the named direction with free sides, both by linear elasticity. Slopes are for the printed orientation under each equivalent plane or direction. The series takes at each sign the one that lowers the energy most, as if the defect could turn, and does so for the form and the saddle separately, so it gives the easiest copy of this hop, which needn't be enough for long-range travel. The barrier's slopes hold only while a strain splits the lowest form's orientations by less than kT.", "notes": [], "host_crystal": {"space_group": "Fm-3m", "a_b_c_Å": {"PBEsol": [3.83, 3.83, 3.83], "r²SCAN": [3.845, 3.845, 3.845], "RPBE": [3.886, 3.886, 3.886]}, "volume_per_atom_Å3": {"PBEsol": 14.05, "r²SCAN": 14.21, "RPBE": 14.67}, "bulk_modulus_GPa": {"PBEsol": 387, "r²SCAN": 378, "RPBE": 332}, "elastic_constants_in_PBEsol_GPa": {"C11": 649, "C12": 257, "C44": 286}}, "lowest_form": {"structure_in_PBEsol": {"point_group_within_0.04_Å": "mm2", "in_words": "One Sn has 11 Ir at 2.67 to 2.92 Å, and lies 0.21 Å from a site of Ir, which in the perfect crystal has 12 neighbours at a mean 2.71 Å. A site of Ir, which in the perfect crystal has 12 neighbours at a mean 2.71 Å, is empty, with 1 Sn at 2.50 Å and 11 Ir at 2.67 to 2.74 Å from its middle.", "nearest_atoms_Å": ["Sn -0.88 -0.88 0.00", "Ir 0.93 -1.02 1.96", "Ir -1.00 2.77 0.00", "Ir -1.02 0.93 1.96", "Ir 2.77 -1.00 0.00", "Ir 0.93 -1.02 -1.96", "Ir 2.77 2.77 0.00", "Ir -1.02 0.93 -1.96", "Ir 0.89 2.78 1.89", "Ir 2.78 0.89 1.89", "Ir 0.89 2.78 -1.89", "Ir 2.78 0.89 -1.89", "Ir -2.96 0.92 0.00", "Ir 0.92 -2.96 0.00", "Ir -2.96 -1.03 1.93", "Ir -1.03 -2.96 1.93", "Ir -2.96 -1.03 -1.93", "Ir -1.03 -2.96 -1.93", "Ir -2.95 -2.95 0.00"]}, "Bader_charges_and_volumes_in_PBEsol": "Sn +1.07 e and 13.4 Å³", "elastic_dipole_eV": {"PBEsol": [-2.0, -2.0, 1.1, 0.0, 0.0, -2.1], "r²SCAN": [-2.0, -2.0, 0.9, 0.0, 0.0, -2.1], "RPBE": [-1.0, -1.0, 1.8, 0.0, 0.0, -2.0]}, "relaxation_volume_Å3": {"PBEsol": -0.4, "r²SCAN": -0.4, "RPBE": 0.0}}, "saddle": {"structure_in_PBEsol": {"point_group_within_0.04_Å": "m", "in_words": "One Sn has 10 Ir at 2.53 to 2.77 Å, and lies on a site of Ir, which in the perfect crystal has 12 neighbours at a mean 2.71 Å. One Ir lies between the sites, with 3 Ir at 2.45 to 2.50 Å and 1 Sn at 2.53 Å. A site of Ir, which in the perfect crystal has 12 neighbours at a mean 2.71 Å, is empty, with 10 Ir at 2.59 to 2.86 Å and 1 Sn at 2.81 Å from its middle. A second has the same distances.", "nearest_atoms_Å": ["Sn -1.53 -0.76 -0.76", "Ir 0.53 0.29 0.29", "Ir 2.57 1.24 1.24", "Ir -1.55 1.25 1.25", "Ir 2.52 -0.78 -0.78", "Ir 0.50 3.00 1.13", "Ir 0.50 1.13 3.00", "Ir 0.54 -2.58 -0.68", "Ir 0.54 -0.68 -2.58", "Ir -3.38 -2.69 -0.72", "Ir 0.51 -2.62 3.08", "Ir -3.38 -0.72 -2.69", "Ir 0.51 3.08 -2.62", "Ir -1.41 3.09 -0.74", "Ir -1.41 -0.74 3.09", "Ir 2.41 3.10 -0.74", "Ir 2.41 -0.74 3.10", "Ir 2.41 -2.63 1.21", "Ir 2.41 1.21 -2.63", "Ir -3.37 1.24 -0.73"]}, "Bader_charges_and_volumes_in_PBEsol": "Sn +1.04 e and 12.4 Å³; Ir -0.09 e and 17.4 Å³", "elastic_dipole_eV": {"PBEsol": [17.8, 1.1, 1.1, -2.1, -0.7, -0.7], "r²SCAN": [18.0, 1.5, 1.5, -2.7, -0.5, -0.5], "RPBE": [17.3, 2.2, 2.2, -2.1, -0.5, -0.5]}, "relaxation_volume_Å3": {"PBEsol": 2.8, "r²SCAN": 3.0, "RPBE": 3.5}}, "hop": {"largest_moves_between_its_ends": "Ir by (0.0, 2.0, -2.0) Å", "barrier_eV": {"PBEsol": 3.04, "r²SCAN": 2.93, "RPBE": 2.76}, "migration_dipole_eV": {"PBEsol": [18.8, 2.0, 2.0, -2.1, -0.7, -0.7], "r²SCAN": [19.0, 2.5, 2.5, -2.7, -0.5, -0.5], "RPBE": [17.4, 2.3, 2.3, -2.1, -0.5, -0.5]}, "migration_volume_Å3": {"PBEsol": 3.1, "r²SCAN": 3.4, "RPBE": 3.5}, "slopes_of_the_barrier": {"meV_per_%_of_biaxial_strain": {"(1 1 1)": {"PBEsol": -148, "r²SCAN": -158, "RPBE": -142}, "(1 -1 -1)": {"PBEsol": -121, "r²SCAN": -136, "RPBE": -121}, "(1 1 -1), (1 -1 1)": {"PBEsol": -91, "r²SCAN": -92, "RPBE": -88}}, "meV_per_%_of_strain_under_uniaxial_stress": {"[1 0 0]": {"PBEsol": -176, "r²SCAN": -176, "RPBE": -161}, "[0 1 0], [0 0 1]": {"PBEsol": 39, "r²SCAN": 35, "RPBE": 32}}}, "classical_rates_with_an_assumed_prefactor_of_1e13_per_s": {"at_400_°C": {"log10_of_hops_per_s": {"PBEsol": -9.8, "r²SCAN": -8.9, "RPBE": -7.6}, "factor_at_1_GPa_of_pressure": {"PBEsol": 0.71, "r²SCAN": 0.69, "RPBE": 0.68}, "range_of_the_methods_in_decades": 2.1}}}, "agreement_of_the_methods": "Each of the defect's volumes and slopes has 3 methods. Of the 7 that aren't close to zero, they agree on every sign, and their range is a median 11% of the largest size.", "series_in_PBEsol": {"hydrostatic_pressure": {"volume_change_%": [-1.5, 0.0, 1.5], "pressure_GPa": [6.04, 0.0, -5.57], "lowest_form": {"mean_distance_from_Sn_to_its_11_nearest_Ir_Å": [2.754, 2.771, 2.789], "mean_distance_from_an_empty_site_of_Ir_to_its_neighbours_Å": [2.663, 2.68, 2.698]}, "saddle": {"mean_distance_from_Sn_to_its_10_nearest_Ir_Å": [2.691, 2.709, 2.727], "mean_distance_from_an_empty_site_of_Ir_to_its_neighbours_less_any_that_has_left_its_site_Å": [2.717, 2.733, 2.75]}, "barrier_eV": [3.157, 3.043, 2.93]}, "biaxial_strain_on_(1 1 1)_unless_another_is_named": {"strain_%": [-2.0, -1.0, 0.0, 1.0, 2.0], "stress_GPa": [-19.63, -9.21, 0.0, 8.11, 15.22], "volume_change_per_unit_strain": 1.49, "lowest_form": {"plane": ["(1 -1 -1)", "(1 -1 -1)", null, "(1 1 1)", "(1 1 1)"], "mean_distance_from_Sn_to_its_11_nearest_Ir_Å": [2.742, 2.756, 2.771, 2.792, 2.815], "mean_distance_from_an_empty_site_of_Ir_to_its_neighbours_Å": [2.648, 2.664, 2.68, 2.698, 2.717]}, "saddle": {"plane": ["(1 1 -1)", "(1 1 -1)", null, "(1 1 1)", "(1 1 1)"], "mean_distance_from_Sn_to_its_10_nearest_Ir_Å": [2.679, 2.693, 2.709, 2.727, 2.748], "mean_distance_from_an_empty_site_of_Ir_to_its_neighbours_less_any_that_has_left_its_site_Å": [2.7, 2.716, 2.733, 2.749, 2.766]}, "barrier_eV": [3.208, 3.141, 3.043, 2.912, 2.774]}, "uniaxial_stress_along_[1 0 0]_unless_another_is_named": {"strain_%": [-1.0, 0.0, 1.0], "stress_GPa": [-5.1, 0.0, 4.96], "volume_change_per_unit_strain": 0.43, "lowest_form": {"direction": ["[1 0 0]", null, "[0 0 1]"], "mean_distance_from_Sn_to_its_11_nearest_Ir_Å": [2.768, 2.771, 2.78], "mean_distance_from_an_empty_site_of_Ir_to_its_neighbours_Å": [2.675, 2.68, 2.685]}, "saddle": {"direction": ["[0 1 0]", null, "[1 0 0]"], "mean_distance_from_Sn_to_its_10_nearest_Ir_Å": [2.704, 2.709, 2.715], "mean_distance_from_an_empty_site_of_Ir_to_its_neighbours_less_any_that_has_left_its_site_Å": [2.728, 2.733, 2.737]}, "barrier_eV": [3.01, 3.043, 2.894]}}, "run_times": ["PBEsol relaxation and search for lower states of the perfect supercell, in the DFT code (108 atoms): 64 s on 32 vCPUs (AMD EPYC).", "PBEsol relaxation and search for lower states, in the DFT code (107 atoms): 320 s on 32 vCPUs (AMD EPYC).", "PBEsol relaxations and searches for lower states under strain of the perfect supercell, in the DFT code, 7 runs (108 atoms): 132 to 537 s each on 32 vCPUs (AMD EPYC).", "PBEsol relaxations and searches for lower states under strain, in the DFT code, 3 runs (107 atoms): 710 to 2,106 s each on 32 vCPUs (Intel Xeon).", "PBEsol saddle search, in the DFT code (107 atoms): 534 s on 32 vCPUs (Intel Xeon).", "PBEsol saddle search and search for lower states, in the DFT code (107 atoms): 792 s on 32 vCPUs (Intel Xeon).", "PBEsol saddle searches and searches for lower states under strain, in the DFT code, 3 runs (107 atoms): 1,515 to 1,836 s each on 32 vCPUs (AMD EPYC, Intel Xeon).", "r²SCAN relaxation and search for lower states of the perfect supercell, in the DFT code (108 atoms): 136 s on 32 vCPUs (AMD EPYC).", "r²SCAN relaxation and search for lower states, in the DFT code (107 atoms): 896 s on 32 vCPUs (Intel Xeon).", "r²SCAN saddle search and search for lower states, in the DFT code (107 atoms): 1,378 s on 32 vCPUs (AMD EPYC).", "RPBE relaxation and search for lower states of the perfect supercell, in the DFT code (108 atoms): 66 s on 32 vCPUs (AMD EPYC).", "RPBE relaxation and search for lower states, in the DFT code (107 atoms): 362 s on 32 vCPUs (Intel Xeon).", "RPBE saddle search and search for lower states, in the DFT code (107 atoms): 529 s on 32 vCPUs (AMD EPYC)."]}